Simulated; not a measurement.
{"material": "amorphous Ca₅₀Si₅₀ oxynitride with 48% N", "family": "silicate glasses and oxynitrides", "design": {"base": "Si", "second": "Ca", "second_percent": 50, "third": null, "third_percent": 0, "fourth": null, "fourth_percent": 0, "nitrogen": 48}, "nominal_atomic_percent": {"Ca": 22.63, "N": 26.28, "O": 28.47, "Si": 22.63}, "method": "One cell of this glass, which learned potentials quenched from the melt and DFT then relaxed. One cell's values scatter about the glass's. Springs kept the hot anions from pairing. So fast a quench leaves more disorder than a real glass has, and the composition may really crystallise or unmix. VASP then calculated the cells in r²SCAN+rVV10 at one k-point, without spin. A cell counts as relaxed if no force is over 0.15 eV/Å. A learned potential proposes how the ions follow a strain or a field, and directions in which it slides are pinned. That can leave one cell's modulus a fifth too high. The moduli are Voigt's averages, an upper bound. Neighbours are counted within 1.32 times the cation's usual distance to its three nearest anions, and their means are over the cations. The mean bond length averages each kind of bond's median. The formation energy is from the elements' crystals and molecules, whose runs had their own cutoff and k-meshes, with no correction. The electrons' responses are plain r²SCAN's. The spectrum is of independent electrons on a finer mesh, with the empty bands raised by HSE06's shift. Tauc's line is fitted where α is 30,000 to 200,000 per cm, and no gap is given where it ends well below the cells' lowest transitions. The index is at 633 nm, from ε∞ in a finite field, with that spectrum's dispersion.", "check_against_measurements": {"summary": "Against measurements on dense films and bulk glasses of oxides and oxynitrides, this method's mean error, and its root-mean-square error in a change, were: density 1% low and 5% (45 cases); Young's modulus 18% low and 21% (29 cases); index 1% high and 3% (34 cases); dielectric constant κ 3% low and 37% (76 cases); Tauc gap 13% low and 23% (31 cases, and 1 with no value). Over amorphous materials of all sorts, they were 1% high and 2% for 50 bond lengths, and 1% high and 13% for 53 coordination numbers. No formation energy or thermal conductivity was compared.", "properties": {"density": {"bar": "met", "least_change_taken_as_resolved": "12%"}, "Young's modulus": {"bar": "missed, with an error in a change of 21% (23% among films), against a bar of 11% and 64% for predicting no change", "least_change_taken_as_resolved": "26%"}, "refractive index": {"bar": "missed, with an error in a change of 4.1% among films, against a bar of 3.5% and 19% for predicting no change", "least_change_taken_as_resolved": "7%"}, "dielectric constant κ": {"bar": "missed, with an error in a change of 37% (45% among films), against a bar of 15% and 90% for predicting no change", "least_change_taken_as_resolved": "45%"}, "Tauc gap": {"bar": "missed, with an error in a change of 23%, against a bar of 9% and 39% for predicting no change", "least_change_taken_as_resolved": "26%"}, "mean bond length": {"bar": "missed, with an error in a change of 2.7% among films, against a bar of 2% and 22% for predicting no change", "least_change_taken_as_resolved": "4%"}, "mean coordination number": {"bar": "missed, with an error in a change of 13% (15% among films), against a bar of 10% and 69% for predicting no change", "least_change_taken_as_resolved": "17%"}}}, "atoms_in_the_cell": {"Ca": 22, "N": 26, "O": 29, "Si": 23}, "density_g_per_cm3": 3.002, "youngs_modulus_gpa": 103.587, "mean_coordination": 4.956, "mean_bond_length_angstrom": 2.118, "formation_energy_ev_per_atom": -2.296, "static_dielectric_constant": 11.545, "refractive_index": 1.877, "tauc_gap_ev": 4.659, "bulk_modulus_gpa": 80.993, "shear_modulus_gpa": 40.248, "electronic_dielectric_constant": 3.422, "hse06_gap_between_levels_at_gamma_ev": 3.889, "failures": [], "structure_from_the_learned_potential": {"cubic_cell_side_angstrom": 10.944, "positions_angstrom": {"Ca": [[0.518, 4.301, 1.0], [3.123, 8.3, 4.955], [4.393, 2.367, 7.893], [9.083, 7.975, 3.777], [4.735, 7.23, 10.123], [6.315, 3.089, 4.749], [9.662, 4.011, 6.678], [5.938, 1.591, 1.486], [8.175, 1.65, 9.135], [10.325, 0.259, 1.104], [7.619, 9.376, 0.472], [0.853, 5.702, 4.768], [10.275, 2.252, 3.928], [6.218, 4.398, 10.582], [3.616, 9.663, 1.469], [0.538, 8.14, 1.423], [2.539, 9.823, 8.034], [0.414, 6.865, 9.166], [7.865, 9.126, 7.892], [2.236, 1.793, 5.542], [2.394, 1.361, 10.185], [5.516, 6.125, 2.544]], "N": [[4.787, 1.409, 5.775], [10.215, 1.213, 6.51], [1.201, 9.787, 5.596], [1.141, 0.822, 3.619], [7.597, 5.903, 4.14], [2.036, 5.457, 2.519], [7.202, 9.257, 3.479], [4.818, 0.01, 8.178], [5.164, 9.929, 5.355], [10.348, 2.788, 8.747], [5.718, 5.271, 6.165], [4.319, 4.325, 3.794], [7.356, 0.236, 6.897], [3.84, 5.05, 8.522], [0.702, 0.119, 8.89], [8.977, 10.473, 9.822], [3.907, 0.594, 3.016], [9.1, 4.989, 1.603], [3.001, 6.148, 5.842], [7.792, 3.267, 2.923], [4.013, 5.153, 0.388], [8.369, 5.93, 7.029], [1.038, 4.892, 7.58], [9.041, 6.176, 9.913], [6.347, 6.104, 8.895], [1.786, 3.695, 10.073]], "O": [[0.23, 8.868, 10.3], [3.747, 7.468, 1.378], [1.525, 7.961, 7.486], [5.477, 10.909, 0.095], [1.628, 3.571, 4.351], [2.547, 2.766, 2.1], [10.53, 9.606, 3.026], [8.767, 0.453, 4.468], [2.045, 9.095, 3.099], [9.917, 4.513, 4.272], [10.077, 2.481, 1.496], [10.178, 9.007, 7.739], [4.289, 2.779, 10.165], [6.904, 6.409, 0.748], [1.96, 0.379, 1.107], [3.68, 9.363, 9.976], [5.043, 7.649, 4.021], [6.947, 7.87, 5.863], [10.617, 7.549, 5.461], [6.353, 0.879, 3.673], [6.25, 8.951, 9.543], [6.214, 3.555, 8.296], [8.099, 0.258, 1.848], [8.137, 2.627, 5.864], [7.668, 2.787, 0.208], [3.459, 3.805, 6.367], [9.179, 7.669, 1.362], [1.522, 6.466, 0.185], [1.69, 2.192, 7.772]], "Si": [[3.411, 4.188, 10.093], [2.366, 1.143, 2.511], [0.369, 8.592, 6.492], [4.875, 0.443, 4.362], [7.199, 6.191, 5.776], [7.989, 6.076, 8.636], [8.564, 4.755, 3.373], [0.917, 3.562, 8.644], [5.554, 5.003, 7.893], [0.934, 10.07, 3.899], [8.592, 1.068, 6.036], [6.119, 8.671, 4.626], [10.45, 9.893, 9.252], [0.11, 1.391, 7.938], [7.681, 10.849, 3.368], [2.67, 5.128, 7.183], [4.171, 5.002, 5.335], [2.71, 4.042, 3.202], [8.546, 6.345, 0.643], [2.823, 6.136, 1.152], [8.63, 3.253, 1.444], [5.114, 10.121, 9.644], [5.647, 0.139, 6.672]]}}, "structure_relaxed_by_dft": {"cubic_cell_side_angstrom": 10.923, "positions_angstrom": {"Ca": [[0.523, 4.294, 1.005], [3.106, 8.283, 4.937], [4.372, 2.366, 7.885], [9.07, 7.953, 3.762], [4.756, 7.21, 10.129], [6.302, 3.088, 4.716], [9.64, 3.994, 6.657], [5.937, 1.581, 1.481], [8.119, 1.665, 9.084], [10.312, 0.249, 1.092], [7.595, 9.354, 0.475], [0.843, 5.691, 4.772], [10.26, 2.247, 3.916], [6.214, 4.386, 10.58], [3.62, 9.653, 1.463], [0.546, 8.118, 1.425], [2.535, 9.798, 8.027], [0.415, 6.86, 9.142], [7.857, 9.117, 7.895], [2.216, 1.778, 5.535], [2.391, 1.355, 10.164], [5.501, 6.118, 2.533]], "N": [[4.78, 1.416, 5.771], [10.203, 1.219, 6.485], [1.2, 9.78, 5.581], [1.127, 0.822, 3.599], [7.566, 5.882, 4.119], [2.024, 5.465, 2.523], [7.182, 9.232, 3.462], [4.812, 0.022, 8.176], [5.155, 9.906, 5.349], [10.318, 2.793, 8.732], [5.711, 5.258, 6.153], [4.308, 4.316, 3.78], [7.344, 0.237, 6.892], [3.842, 5.031, 8.519], [0.697, 0.12, 8.877], [8.941, 10.457, 9.788], [3.898, 0.617, 3.007], [9.079, 4.97, 1.582], [2.997, 6.135, 5.832], [7.771, 3.244, 2.901], [4.017, 5.139, 0.413], [8.365, 5.912, 7.007], [1.03, 4.891, 7.566], [9.037, 6.172, 9.891], [6.346, 6.091, 8.881], [1.783, 3.693, 10.06]], "O": [[0.217, 8.85, 10.288], [3.765, 7.462, 1.388], [1.526, 7.943, 7.464], [5.464, 10.861, 0.118], [1.616, 3.564, 4.348], [2.516, 2.775, 2.088], [10.499, 9.586, 3.022], [8.757, 0.452, 4.453], [2.04, 9.084, 3.088], [9.89, 4.503, 4.256], [10.072, 2.466, 1.488], [10.16, 8.987, 7.724], [4.284, 2.764, 10.167], [6.89, 6.426, 0.739], [1.96, 0.374, 1.098], [3.67, 9.333, 9.957], [5.027, 7.616, 4.03], [6.947, 7.858, 5.85], [10.593, 7.542, 5.441], [6.341, 0.874, 3.67], [6.244, 8.927, 9.521], [6.216, 3.535, 8.298], [8.087, 0.265, 1.836], [8.106, 2.623, 5.849], [7.657, 2.765, 0.188], [3.449, 3.796, 6.354], [9.176, 7.653, 1.368], [1.544, 6.462, 0.173], [1.681, 2.193, 7.768]], "Si": [[3.407, 4.179, 10.092], [2.354, 1.15, 2.5], [0.37, 8.586, 6.476], [4.86, 0.447, 4.359], [7.189, 6.176, 5.761], [7.984, 6.054, 8.615], [8.537, 4.739, 3.348], [0.908, 3.566, 8.634], [5.556, 4.987, 7.882], [0.925, 10.056, 3.891], [8.573, 1.063, 6.023], [6.105, 8.651, 4.618], [10.42, 9.878, 9.238], [0.098, 1.393, 7.929], [7.668, 10.825, 3.356], [2.665, 5.121, 7.177], [4.164, 4.994, 5.321], [2.696, 4.043, 3.197], [8.537, 6.334, 0.637], [2.829, 6.135, 1.161], [8.618, 3.231, 1.428], [5.105, 10.096, 9.628], [5.637, 0.142, 6.664]]}}, "run_times": ["melt and quench on the learned potential PET-MAD-S 1.6 (with VASP's single points, to correct its pressure), 6 runs (97 to 100 atoms): 4,120 to 7,475 s each on 4 vCPUs (AMD EPYC, Intel Xeon).", "r²SCAN+rVV10 relaxation in VASP, 6 runs (97 to 100 atoms): 238 to 3,129 s each on 16 vCPUs (AMD EPYC, Intel Xeon).", "r²SCAN response to a field in VASP, 4 runs (97 to 100 atoms): 691 to 1,598 s each on 16 vCPUs (AMD EPYC, Intel Xeon).", "r²SCAN+rVV10 force constants in VASP, 4 runs (97 to 100 atoms): 441 to 959 s each on 16 vCPUs (AMD EPYC).", "r²SCAN+rVV10 elastic constants in VASP, 6 runs (97 to 100 atoms): 579 to 1,078 s each on 16 vCPUs (AMD EPYC, Intel Xeon).", "HSE06 levels in VASP, 4 runs (97 to 100 atoms): 118 to 286 s each on 16 vCPUs (AMD EPYC).", "r²SCAN optical spectrum in VASP, 4 runs (97 to 100 atoms): 553 to 842 s each on 16 vCPUs (AMD EPYC, Intel Xeon)."]}